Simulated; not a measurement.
{"material": "Sn on Ga₂AsP(001)", "family": "semiconductors under one contact", "design": {"semiconductor": "Ga2AsP", "face": "(001)", "contact": "Sn"}, "name": "Sn on Ga₂AsP(001)", "semiconductor": "Ga2AsP", "semiconductor_face": "(001)", "contact": "Sn", "contact_structure": "white tin", "contact_space_group": "I4_1/amd", "spin": "none, so any magnetic order is left out", "terminating_element": null, "segregated_element": null, "method": "Periodic cells of alternating semiconductor and contact, each with two interfaces and its own orientation of the contact, which takes the strain. The learned potential PET-MAD chose each cell's endings and arrangement. Our DFT code then relaxed all but the semiconductor's middle in r²SCAN (PAW, 480 eV). A barrier joins r²SCAN's Fermi level to the bulk's HSE06 band edges through the electrostatic potential in that middle, with spin–orbit coupling in the valence edge. It and the interface energy are means of the cell's two interfaces. The interface energy is against the bulk semiconductor and the strained contact, whose strain energy is the learned potential's, at the chemical potentials given, which are in the middle of any range that is left free, and against the pure element for any added atoms. That with no reservoir has each cell at the potentials that favour it least, of those that the two crystals allow with the difference between the two mixed elements held as given. A relaxation has settled once its forces are under 0.12 eV/Å and the next step promises under 0.03 eV, or once they are under 0.35 eV/Å and two steps have gained under 0.03 eV.", "check_against_measurements": {"summary": "The calculated electron barriers were compared with 84 published values, for cleanly laid metals and a few silicides on 16 semiconductors, and their difference between two semiconductors under one contact was 0.42 eV off (root mean square), or 0.38 eV without two partly finished cases. Diamond, SiC, GaN and ZnO were then set aside, as their barriers had been 0.6 to 1.2 eV off in separate checks of changing the contact, and on the other eleven it was 0.30 eV off, against 0.58 eV for predicting none, with barriers that were 0.16 eV too low on average, and nearly 0.4 eV on ZnS, ZnTe and CdTe. The difference between two contacts on one III–V crystal was worse than predicting none, and so was that between two nitrides or other such compounds on Si or Ge. On Ge, counting a later comparison, six of the seven contacts that were calculated under 0.35 eV measure 0.49 to 0.60. The ordered alloys, InAs, GaSb, AlSb, AlP, BP, BAs, BeTe, CdSe, the polar faces of CdS, compound contacts on any of these but Si and Ge, hole barriers, interface energies and the effect of changing the face are unchecked.", "properties": {"electron barrier": {"bar": "missed, with an error in a change of 0.42 eV, against a bar of 0.40 and 1.50 for predicting no change, once two partly finished cases are counted", "least_change_taken_as_resolved": "0.45 eV"}}, "failed": {"a barrier's change between two contacts on one III–V crystal": "an error in a change of 0.22 eV, against a bar of 0.40 and 0.17 for predicting no change", "a barrier's change between two nitrides or other such compounds on Si or Ge": "an error in a change of 0.36 eV, against a bar of 0.40 and 0.26 for predicting no change"}}, "notes": ["arsenic's chemical potential is against its layers as r²SCAN relaxed them, which lie much further apart than in grey arsenic", "every interface is clean and at 0 K; the search lets the outer 3 to 4 Å of each crystal mix, which for a reactive metal can take up most or all of the contact, as that may be only 11 Å thick", "the search is short and can miss the lowest arrangement, and the barriers have no image lowering or band bending", "the k-mesh is shifted to leave out the zone's centre, so states at a band's very edge aren't sampled; a negative barrier means that the Fermi level lies in the band, and its size is rough", "VASP supplied the band edges' small steps from the k-mesh to the true extrema, and the spin–orbit shift", "the two mixed elements' chemical potentials differ as the energies of formation of GaAs and GaP do, or as nearly as the contact allows", "Ga₂AsP is an ordered crystal, which stands for the alloy with equal parts"], "caution": "Some of these results are doubtful; see the notes after them.", "electron_barrier_eV": 0.97, "hole_barrier_eV": 0.84, "hse06_band_gap_eV": 1.81, "interface_energy_J_per_m2": 0.4, "interface_energy_with_no_reservoir_J_per_m2": 0.6, "values_are": "means over the cells", "cells_without_a_result": 0, "barrier_standard_error_eV": 0.07, "barrier_standard_error_is": "from the 0.14 eV by which such a contact's cells usually scatter", "chemical_potentials_against_the_elements_eV": {"Ga": -0.44, "As": -0.44, "P": -0.59, "Sn": 0.0}, "cells": [{"contact_face": "(100)", "contact_strains_percent": [2.3, -3.3], "area_angstrom2": 92.7, "formula": "As30Ga54P30Sn44", "electron_barrier_eV": 0.79, "hole_barrier_eV": 1.02, "interface_energy_J_per_m2": 0.42, "k_mesh": [4, 4, 1], "largest_force_eV_per_angstrom": 0.074, "relaxation_settled": true, "thickest_mixed_layer_angstrom": 0.0, "contact_atoms": 44, "contact_atoms_over_3.6_angstrom_from_the_semiconductors": 32, "structure_from_the_learned_potential": {"lattice_angstrom": [[7.861, 3.931, 0.0], [-7.861, 7.861, 0.0], [2.126, -3.364, 41.799]], "species": ["Sn", "Sn", "Sn", "Sn", "Sn", "Sn", "Sn", "Sn", "Sn", "Sn", "Sn", "Sn", "Sn", "Sn", "Sn", "Sn", "Sn", "P", "P", "P", "P", "P", "P", "Ga", "Ga", "Ga", "Ga", "Ga", "Ga", "As", "As", "As", "As", "As", "As", "Ga", "Ga", "Ga", "Ga", "Ga", "Ga", "P", "P", "P", "P", "P", "P", "Ga", "Ga", "Ga", "Ga", "Ga", "Ga", "As", "As", "As", "As", "As", "As", "Ga", "Ga", "Ga", "Ga", "Ga", "Ga", "P", "P", "P", "P", "P", "P", "Ga", "Ga", "Ga", "Ga", "Ga", "Ga", "As", "As", "As", "As", "As", "As", "Ga", "Ga", "Ga", "Ga", "Ga", "Ga", "P", "P", "P", "P", "P", "P", "Ga", "Ga", "Ga", "Ga", "Ga", "Ga", "As", "As", "As", "As", "As", "As", "Ga", "Ga", "Ga", "Ga", "Ga", "Ga", "P", "P", "P", "P", "P", "P", "Ga", "Ga", "Ga", "Ga", "Ga", "Ga", "As", "As", "As", "As", "As", "As", "Sn", "Sn", "Sn", "Sn", "Sn", "Sn", "Sn", "Sn", "Sn", "Sn", "Sn", "Sn", "Sn", "Sn", "Sn", "Sn", "Sn", "Sn", "Sn", "Sn", "Sn", "Sn", "Sn", "Sn", "Sn", "Sn", "Sn"], "cartesian_positions_angstrom": [[2.238, 9.604, -18.722], [-0.784, 10.787, -18.088], [-4.305, 9.295, -16.136], [-0.101, 4.234, -18.117], [0.796, 1.405, -18.082], [-2.887, 7.358, -18.052], [-2.982, 4.215, -18.328], [4.375, 3.836, -17.477], [4.29, 6.283, -16.032], [-0.304, 6.386, -16.062], [0.183, 9.264, -15.859], [1.495, 1.969, -14.163], [-2.098, 9.738, -14.185], [1.96, 5.966, -14.28], [-1.452, 1.999, -14.141], [-5.414, 5.912, -14.15], [-2.428, 5.899, -14.119], [1.97, 3.986, -12.585], [5.895, 3.91, -12.589], [-1.932, 3.935, -12.512], [-5.907, 7.871, -12.523], [2.018, 7.862, -12.541], [-2.014, 7.848, -12.47], [3.933, 3.946, -11.217], [0.035, 3.997, -11.173], [0.018, 7.864, -11.196], [-0.02, 11.742, -11.188], [3.949, 7.814, -11.151], [-3.96, 7.901, -11.125], [0.004, 1.968, -9.803], [0.011, 5.925, -9.732], [-3.932, 5.886, -9.762], [3.926, 2.008, -9.74], [-0.004, 9.812, -9.742], [3.936, 5.87, -9.732], [1.947, 1.974, -8.31], [-1.941, 1.966, -8.312], [-1.974, 5.898, -8.301], [-1.968, 9.832, -8.29], [1.97, 5.898, -8.284], [-5.886, 5.89, -8.299], [1.966, 7.863, -6.958], [-5.897, 7.863, -6.975], [5.901, 3.94, -6.966], [-1.963, 3.928, -6.971], [-1.968, 7.861, -6.964], [1.961, 3.931, -6.964], [-3.93, 3.931, -5.61], [-3.93, 7.862, -5.61], [0.0, 0.0, -5.61], [0.0, 3.931, -5.61], [0.0, 7.862, -5.61], [3.93, 3.931, -5.61], [-3.93, 5.896, -4.171], [-3.93, 9.827, -4.171], [0.0, 1.965, -4.171], [0.0, 5.896, -4.171], [0.0, 9.827, -4.171], [3.93, 5.896, -4.171], [1.965, 9.827, -2.731], [1.965, 1.965, -2.731], [5.896, 5.896, -2.731], [-1.965, 5.896, -2.731], [-1.965, 9.827, -2.731], [1.965, 5.896, -2.731], [1.965, 7.862, -1.39], [-5.896, 7.862, -1.39], [5.896, 3.931, -1.39], [-1.965, 3.931, -1.39], [-1.965, 7.862, -1.39], [1.965, 3.931, -1.39], [-3.93, 3.931, -0.048], [-3.93, 7.862, -0.048], [0.0, 0.0, -0.048], [0.0, 3.931, -0.048], [0.0, 7.862, -0.048], [3.93, 3.931, -0.048], [-3.93, 5.896, 1.39], [-3.93, 9.827, 1.39], [0.0, 1.965, 1.39], [0.0, 5.896, 1.39], [0.0, 9.827, 1.39], [3.93, 5.896, 1.39], [1.965, 9.827, 2.83], [1.965, 1.965, 2.83], [5.896, 5.896, 2.83], [-1.965, 5.896, 2.83], [-1.965, 9.827, 2.83], [1.965, 5.896, 2.83], [1.965, 7.862, 4.172], [-5.896, 7.862, 4.172], [5.896, 3.931, 4.172], [-1.965, 3.931, 4.172], [-1.965, 7.862, 4.172], [1.965, 3.931, 4.172], [-3.93, 3.931, 5.513], [-3.93, 7.862, 5.513], [0.0, 0.0, 5.513], [0.0, 3.931, 5.513], [0.0, 7.862, 5.513], [3.93, 3.931, 5.513], [-3.937, 5.891, 6.956], [-3.934, 9.831, 6.956], [-0.012, 1.957, 6.948], [0.008, 5.899, 6.951], [0.002, 9.826, 6.96], [3.927, 5.894, 6.969], [1.949, 1.969, 8.365], [-1.958, 5.898, 8.366], [-1.967, 9.826, 8.385], [1.964, 9.822, 8.393], [1.96, 5.914, 8.398], [5.897, 5.872, 8.393], [1.935, 3.924, 9.729], [-1.925, 3.927, 9.711], [-1.973, 7.855, 9.726], [-5.892, 7.878, 9.726], [5.9, 3.907, 9.774], [1.955, 7.869, 9.773], [3.875, 3.896, 11.057], [-3.868, 3.934, 11.025], [-3.935, 7.828, 11.062], [-7.818, 7.85, 11.089], [-0.043, 7.85, 11.1], [-0.003, 3.962, 11.108], [3.927, 5.886, 12.44], [3.962, 1.932, 12.551], [-3.9, 5.869, 12.498], [0.044, 9.823, 12.58], [-0.075, 5.917, 12.59], [0.003, 1.96, 12.534], [1.991, 6.366, 14.165], [5.847, 5.449, 14.191], [-1.935, 10.334, 14.278], [2.048, 9.338, 14.288], [-2.065, 6.468, 14.333], [1.972, 1.774, 14.272], [-2.308, 3.943, 15.731], [2.254, 4.074, 15.899], [-1.49, 9.362, 17.017], [1.638, 11.521, 16.311], [-0.85, 0.247, 18.1], [-0.09, 4.342, 17.474], [4.108, 4.609, 18.069], [0.484, 7.202, 17.47], [-4.186, 8.885, 17.961], [-3.891, 6.106, 19.072], [3.453, 7.519, 17.677], [-2.694, 5.607, 21.851], [0.909, 5.284, 21.632], [-6.088, 6.141, 20.965], [3.57, 4.244, 20.948], [-0.993, -0.637, 20.929], [0.174, 7.694, 20.254], [-2.845, 3.101, 20.248], [-2.257, 8.564, 21.59], [0.036, 2.707, 19.877], [2.783, 1.384, 20.843]]}, "structure_relaxed_in_r2scan": {"lattice_angstrom": [[7.861, 3.931, 0.0], [-7.861, 7.861, 0.0], [2.059, -3.318, 41.884]], "species": ["Sn", "Sn", "Sn", "Sn", "Sn", "Sn", "Sn", "Sn", "Sn", "Sn", "Sn", "Sn", "Sn", "Sn", "Sn", "Sn", "Sn", "P", "P", "P", "P", "P", "P", "Ga", "Ga", "Ga", "Ga", "Ga", "Ga", "As", "As", "As", "As", "As", "As", "Ga", "Ga", "Ga", "Ga", "Ga", "Ga", "P", "P", "P", "P", "P", "P", "Ga", "Ga", "Ga", "Ga", "Ga", "Ga", "As", "As", "As", "As", "As", "As", "Ga", "Ga", "Ga", "Ga", "Ga", "Ga", "P", "P", "P", "P", "P", "P", "Ga", "Ga", "Ga", "Ga", "Ga", "Ga", "As", "As", "As", "As", "As", "As", "Ga", "Ga", "Ga", "Ga", "Ga", "Ga", "P", "P", "P", "P", "P", "P", "Ga", "Ga", "Ga", "Ga", "Ga", "Ga", "As", "As", "As", "As", "As", "As", "Ga", "Ga", "Ga", "Ga", "Ga", "Ga", "P", "P", "P", "P", "P", "P", "Ga", "Ga", "Ga", "Ga", "Ga", "Ga", "As", "As", "As", "As", "As", "As", "Sn", "Sn", "Sn", "Sn", "Sn", "Sn", "Sn", "Sn", "Sn", "Sn", "Sn", "Sn", "Sn", "Sn", "Sn", "Sn", "Sn", "Sn", "Sn", "Sn", "Sn", "Sn", "Sn", "Sn", "Sn", "Sn", "Sn"], "cartesian_positions_angstrom": [[2.278, 9.7, -18.719], [-0.736, 10.752, -18.025], [-4.414, 9.242, -16.221], [-0.058, 4.206, -18.16], [0.821, 1.378, -18.099], [-2.786, 7.305, -18.071], [-2.98, 4.184, -18.365], [4.389, 3.788, -17.518], [4.303, 6.273, -16.067], [-0.372, 6.387, -16.136], [0.171, 9.244, -15.794], [1.524, 2.014, -14.114], [-2.174, 9.747, -14.196], [1.929, 5.972, -14.281], [-1.466, 1.98, -14.11], [-5.416, 5.964, -14.123], [-2.416, 5.871, -14.099], [1.96, 4.015, -12.54], [5.904, 3.901, -12.557], [-1.948, 3.919, -12.473], [-5.916, 7.902, -12.484], [2.014, 7.881, -12.529], [-2.025, 7.842, -12.467], [3.936, 3.949, -11.218], [0.023, 4.007, -11.158], [0.008, 7.868, -11.214], [-0.023, 11.737, -11.171], [3.936, 7.809, -11.149], [-3.959, 7.9, -11.126], [0.002, 1.972, -9.779], [0.005, 5.939, -9.712], [-3.943, 5.888, -9.742], [3.923, 2.007, -9.725], [-0.008, 9.802, -9.722], [3.936, 5.868, -9.712], [1.947, 1.972, -8.305], [-1.943, 1.969, -8.303], [-1.98, 5.909, -8.298], [-1.973, 9.83, -8.289], [1.968, 5.896, -8.281], [-5.894, 5.888, -8.292], [1.967, 7.86, -6.944], [-5.896, 7.864, -6.958], [5.902, 3.936, -6.952], [-1.963, 3.936, -6.957], [-1.97, 7.866, -6.948], [1.96, 3.928, -6.948], [-3.93, 3.931, -5.61], [-3.93, 7.862, -5.61], [0.0, 0.0, -5.61], [0.0, 3.931, -5.61], [0.0, 7.862, -5.61], [3.93, 3.931, -5.61], [-3.93, 5.896, -4.171], [-3.93, 9.827, -4.171], [0.0, 1.965, -4.171], [0.0, 5.896, -4.171], [0.0, 9.827, -4.171], [3.93, 5.896, -4.171], [1.965, 9.827, -2.731], [1.965, 1.965, -2.731], [5.896, 5.896, -2.731], [-1.965, 5.896, -2.731], [-1.965, 9.827, -2.731], [1.965, 5.896, -2.731], [1.965, 7.862, -1.39], [-5.896, 7.862, -1.39], [5.896, 3.931, -1.39], [-1.965, 3.931, -1.39], [-1.965, 7.862, -1.39], [1.965, 3.931, -1.39], [-3.93, 3.931, -0.048], [-3.93, 7.862, -0.048], [0.0, 0.0, -0.048], [0.0, 3.931, -0.048], [0.0, 7.862, -0.048], [3.93, 3.931, -0.048], [-3.93, 5.896, 1.39], [-3.93, 9.827, 1.39], [0.0, 1.965, 1.39], [0.0, 5.896, 1.39], [0.0, 9.827, 1.39], [3.93, 5.896, 1.39], [1.965, 9.827, 2.83], [1.965, 1.965, 2.83], [5.896, 5.896, 2.83], [-1.965, 5.896, 2.83], [-1.965, 9.827, 2.83], [1.965, 5.896, 2.83], [1.965, 7.862, 4.172], [-5.896, 7.862, 4.172], [5.896, 3.931, 4.172], [-1.965, 3.931, 4.172], [-1.965, 7.862, 4.172], [1.965, 3.931, 4.172], [-3.93, 3.931, 5.513], [-3.93, 7.862, 5.513], [0.0, 0.0, 5.513], [0.0, 3.931, 5.513], [0.0, 7.862, 5.513], [3.93, 3.931, 5.513], [-3.931, 5.894, 6.949], [-3.929, 9.83, 6.948], [-0.009, 1.96, 6.94], [0.011, 5.898, 6.942], [0.003, 9.827, 6.95], [3.929, 5.893, 6.959], [1.953, 1.969, 8.369], [-1.953, 5.896, 8.37], [-1.962, 9.829, 8.389], [1.967, 9.815, 8.396], [1.962, 5.909, 8.403], [5.901, 5.865, 8.397], [1.934, 3.92, 9.724], [-1.928, 3.924, 9.694], [-1.966, 7.857, 9.712], [-5.89, 7.875, 9.707], [5.898, 3.907, 9.765], [1.963, 7.864, 9.76], [3.878, 3.892, 11.065], [-3.864, 3.931, 11.031], [-3.932, 7.828, 11.049], [-7.815, 7.86, 11.086], [-0.037, 7.848, 11.096], [-0.012, 3.95, 11.104], [3.941, 5.882, 12.439], [3.974, 1.922, 12.533], [-3.904, 5.876, 12.469], [0.061, 9.828, 12.547], [-0.086, 5.904, 12.558], [-0.009, 1.962, 12.532], [1.976, 6.349, 14.145], [5.851, 5.433, 14.221], [-1.906, 10.3, 14.256], [2.062, 9.321, 14.272], [-2.066, 6.466, 14.312], [1.983, 1.728, 14.256], [-2.314, 3.959, 15.757], [2.214, 4.041, 15.876], [-1.486, 9.365, 17.021], [1.637, 11.469, 16.345], [-0.838, 0.29, 18.028], [-0.091, 4.366, 17.502], [4.094, 4.606, 17.979], [0.467, 7.228, 17.464], [-4.221, 9.023, 17.906], [-3.952, 6.205, 19.098], [3.428, 7.552, 17.688], [-2.698, 5.535, 21.951], [0.983, 5.288, 21.715], [-6.143, 6.178, 21.027], [3.641, 4.258, 20.889], [-1.046, -0.573, 20.917], [0.235, 7.667, 20.284], [-2.839, 3.11, 20.234], [-2.246, 8.557, 21.589], [0.062, 2.702, 19.882], [2.759, 1.369, 20.84]]}}, {"contact_face": "(110)", "contact_strains_percent": [5.8, -5.5], "area_angstrom2": 92.7, "formula": "As30Ga54P30Sn57", "electron_barrier_eV": 1.05, "hole_barrier_eV": 0.76, "interface_energy_J_per_m2": 0.39, "k_mesh": [4, 2, 1], "largest_force_eV_per_angstrom": 0.113, "relaxation_settled": true, "thickest_mixed_layer_angstrom": 0.0, "contact_atoms": 57, "contact_atoms_over_3.6_angstrom_from_the_semiconductors": 45, "structure_from_the_learned_potential": {"lattice_angstrom": [[0.0, 7.861, 0.0], [-11.791, -3.931, 0.0], [-3.143, -1.244, 44.511]], "species": ["Sn", "Sn", "Sn", "Sn", "Sn", "Sn", "Sn", "Sn", "Sn", "Sn", "Sn", "Sn", "Sn", "Sn", "Sn", "Sn", "P", "P", "P", "P", "P", "P", "Ga", "Ga", "Ga", "Ga", "Ga", "Ga", "As", "As", "As", "As", "As", "As", "Ga", "Ga", "Ga", "Ga", "Ga", "Ga", "P", "P", "P", "P", "P", "P", "Ga", "Ga", "Ga", "Ga", "Ga", "Ga", "As", "As", "As", "As", "As", "As", "Ga", "Ga", "Ga", "Ga", "Ga", "Ga", "P", "P", "P", "P", "P", "P", "Ga", "Ga", "Ga", "Ga", "Ga", "Ga", "As", "As", "As", "As", "As", "As", "Ga", "Ga", "Ga", "Ga", "Ga", "Ga", "P", "P", "P", "P", "P", "P", "Ga", "Ga", "Ga", "Ga", "Ga", "Ga", "As", "As", "As", "As", "As", "As", "Ga", "Ga", "Ga", "Ga", "Ga", "Ga", "P", "P", "P", "P", "P", "P", "Ga", "Ga", "Ga", "Ga", "Ga", "Ga", "As", "As", "As", "As", "As", "As", "Sn", "Sn", "Sn", "Sn", "Sn", "Sn", "Sn", "Sn", "Sn", "Sn", "Sn", "Sn", "Sn", "Sn", "Sn", "Sn", "Sn", "Sn", "Sn", "Sn", "Sn", "Sn", "Sn", "Sn", "Sn", "Sn", "Sn", "Sn", "Sn", "Sn", "Sn", "Sn", "Sn", "Sn", "Sn", "Sn", "Sn", "Sn", "Sn", "Sn", "Sn"], "cartesian_positions_angstrom": [[-6.628, 0.131, -17.941], [-5.357, 3.947, -17.961], [-0.312, 0.046, -17.701], [-10.447, 0.077, -17.568], [-1.688, 3.939, -17.812], [-8.368, 3.963, -17.71], [-3.535, -0.049, -17.62], [-3.578, 5.476, -15.819], [-8.276, -1.582, -15.972], [-3.879, 2.295, -15.821], [-9.888, 1.935, -14.379], [-6.449, 1.949, -14.305], [-5.968, 5.869, -14.19], [-1.255, 5.861, -14.104], [-1.509, 1.98, -14.101], [-10.335, -1.964, -14.013], [-5.951, 3.876, -12.569], [-5.908, 0.02, -12.592], [-1.907, -0.031, -12.524], [-9.865, 3.86, -12.527], [-9.87, 0.057, -12.506], [-1.884, 3.944, -12.468], [-3.944, 3.926, -11.24], [-3.933, 0.001, -11.236], [-7.884, 3.942, -11.188], [-7.862, -0.021, -11.207], [-11.78, 3.911, -11.117], [-11.768, 0.021, -11.079], [-3.941, 5.894, -9.79], [-3.925, 1.963, -9.788], [-7.866, 1.957, -9.77], [-7.87, -1.966, -9.748], [-11.773, -1.974, -9.706], [-11.793, 1.974, -9.671], [-5.896, 1.963, -8.326], [-5.896, 5.895, -8.317], [-1.97, 1.964, -8.306], [-1.992, 5.896, -8.293], [-9.805, 1.963, -8.281], [-9.816, -1.969, -8.278], [-9.82, -0.003, -6.949], [-9.816, 3.927, -6.948], [-5.893, -0.001, -6.974], [-5.892, 3.927, -6.975], [-1.977, 0.001, -6.96], [-1.976, 3.927, -6.963], [-7.861, 0.0, -5.61], [-7.861, 3.931, -5.61], [-3.93, 0.0, -5.61], [-3.93, 3.931, -5.61], [0.0, 0.0, -5.61], [0.0, 3.931, -5.61], [-7.861, 1.965, -4.171], [-7.861, -1.965, -4.171], [-3.93, 1.965, -4.171], [-3.93, 5.896, -4.171], [-11.791, -1.965, -4.171], [-11.791, 1.965, -4.171], [-9.826, 1.965, -2.731], [-9.826, -1.965, -2.731], [-5.896, 1.965, -2.731], [-5.896, 5.896, -2.731], [-1.965, 1.965, -2.731], [-1.965, 5.896, -2.731], [-9.826, 0.0, -1.39], [-9.826, 3.931, -1.39], [-5.896, 0.0, -1.39], [-5.896, 3.931, -1.39], [-1.965, 0.0, -1.39], [-1.965, 3.931, -1.39], [-7.861, 0.0, -0.048], [-7.861, 3.931, -0.048], [-3.93, 0.0, -0.048], [-3.93, 3.931, -0.048], [0.0, 0.0, -0.048], [0.0, 3.931, -0.048], [-7.861, 1.965, 1.39], [-7.861, -1.965, 1.39], [-3.93, 1.965, 1.39], [-3.93, 5.896, 1.39], [-11.791, -1.965, 1.39], [-11.791, 1.965, 1.39], [-9.826, 1.965, 2.83], [-9.826, -1.965, 2.83], [-5.896, 1.965, 2.83], [-5.896, 5.896, 2.83], [-1.965, 1.965, 2.83], [-1.965, 5.896, 2.83], [-9.826, 0.0, 4.172], [-9.826, 3.931, 4.172], [-5.896, 0.0, 4.172], [-5.896, 3.931, 4.172], [-1.965, 0.0, 4.172], [-1.965, 3.931, 4.172], [-7.861, 0.0, 5.513], [-7.861, 3.931, 5.513], [-3.93, 0.0, 5.513], [-3.93, 3.931, 5.513], [0.0, 0.0, 5.513], [0.0, 3.931, 5.513], [-7.863, 1.964, 6.952], [-7.864, -1.966, 6.951], [-3.938, 1.962, 6.954], [-3.941, 5.897, 6.953], [-11.785, -1.968, 6.955], [-11.787, 1.966, 6.955], [-1.97, 5.905, 8.371], [-1.966, 1.958, 8.374], [-5.908, 5.892, 8.392], [-5.906, 1.969, 8.392], [-9.82, 1.961, 8.393], [-9.819, -1.961, 8.395], [-1.97, 3.933, 9.69], [-5.942, 3.93, 9.747], [-5.884, -0.001, 9.748], [-9.783, -0.0, 9.752], [-9.842, 3.929, 9.75], [-1.969, -0.001, 9.751], [-3.937, 3.93, 11.015], [-11.793, 0.007, 11.011], [-7.911, 3.932, 11.125], [-3.927, 0.006, 11.11], [-0.009, 7.86, 11.106], [-7.809, -0.001, 11.132], [-3.969, 2.015, 12.509], [-0.023, 2.014, 12.487], [-3.924, 5.852, 12.492], [-11.77, 1.92, 12.507], [-7.868, 1.967, 12.598], [-7.851, -1.971, 12.593], [-1.992, 2.411, 14.232], [-5.886, 2.4, 14.339], [-9.89, -1.593, 14.298], [-9.858, 1.522, 14.334], [-5.835, 5.491, 14.321], [-1.956, 5.47, 14.23], [-1.96, 0.01, 16.057], [-5.146, 0.023, 16.085], [-10.587, 3.904, 16.094], [-8.15, -0.364, 16.657], [-7.586, 4.251, 16.719], [-3.643, 3.918, 16.691], [-0.077, 3.633, 16.682], [-11.305, 1.976, 18.497], [-9.957, -2.007, 18.492], [-2.663, 6.048, 18.492], [-1.727, 2.01, 18.538], [-5.881, 5.951, 18.474], [-4.922, 1.926, 18.558], [-8.169, 1.936, 18.525], [-11.832, 4.139, 20.498], [-10.136, 0.121, 20.653], [-3.399, 0.161, 20.603], [-1.748, 4.125, 20.662], [-6.807, 0.102, 20.542], [-4.905, 4.065, 20.628], [-8.468, 4.052, 20.601], [-1.42, 6.284, 22.75], [-11.744, -1.58, 22.617], [-4.942, 6.259, 22.626], [-3.19, 2.269, 22.827], [-8.21, -1.665, 22.636], [-6.555, 2.371, 22.504], [-10.005, 2.354, 22.644], [-1.676, 0.498, 25.009], [-11.915, 0.383, 24.994], [-5.091, 0.493, 24.75], [-3.392, 4.608, 24.724], [-8.234, 0.624, 24.505], [-6.714, 4.385, 24.721], [-10.238, 4.555, 24.662]]}, "structure_relaxed_in_r2scan": {"lattice_angstrom": [[0.0, 7.861, 0.0], [-11.791, -3.931, 0.0], [-3.167, -1.176, 44.504]], "species": ["Sn", "Sn", "Sn", "Sn", "Sn", "Sn", "Sn", "Sn", "Sn", "Sn", "Sn", "Sn", "Sn", "Sn", "Sn", "Sn", "P", "P", "P", "P", "P", "P", "Ga", "Ga", "Ga", "Ga", "Ga", "Ga", "As", "As", "As", "As", "As", "As", "Ga", "Ga", "Ga", "Ga", "Ga", "Ga", "P", "P", "P", "P", "P", "P", "Ga", "Ga", "Ga", "Ga", "Ga", "Ga", "As", "As", "As", "As", "As", "As", "Ga", "Ga", "Ga", "Ga", "Ga", "Ga", "P", "P", "P", "P", "P", "P", "Ga", "Ga", "Ga", "Ga", "Ga", "Ga", "As", "As", "As", "As", "As", "As", "Ga", "Ga", "Ga", "Ga", "Ga", "Ga", "P", "P", "P", "P", "P", "P", "Ga", "Ga", "Ga", "Ga", "Ga", "Ga", "As", "As", "As", "As", "As", "As", "Ga", "Ga", "Ga", "Ga", "Ga", "Ga", "P", "P", "P", "P", "P", "P", "Ga", "Ga", "Ga", "Ga", "Ga", "Ga", "As", "As", "As", "As", "As", "As", "Sn", "Sn", "Sn", "Sn", "Sn", "Sn", "Sn", "Sn", "Sn", "Sn", "Sn", "Sn", "Sn", "Sn", "Sn", "Sn", "Sn", "Sn", "Sn", "Sn", "Sn", "Sn", "Sn", "Sn", "Sn", "Sn", "Sn", "Sn", "Sn", "Sn", "Sn", "Sn", "Sn", "Sn", "Sn", "Sn", "Sn", "Sn", "Sn", "Sn", "Sn"], "cartesian_positions_angstrom": [[-6.62, 0.18, -17.898], [-5.412, 3.974, -17.979], [-0.296, 0.054, -17.663], [-10.418, 0.117, -17.592], [-1.65, 3.876, -17.795], [-8.439, 3.906, -17.711], [-3.512, -0.022, -17.694], [-3.59, 5.478, -15.872], [-8.294, -1.595, -15.999], [-3.84, 2.307, -15.862], [-9.874, 1.948, -14.347], [-6.412, 1.956, -14.317], [-5.971, 5.884, -14.19], [-1.282, 5.874, -14.114], [-1.507, 1.973, -14.093], [-10.321, -1.977, -13.989], [-5.945, 3.882, -12.575], [-5.908, 0.036, -12.589], [-1.911, -0.031, -12.516], [-9.867, 3.857, -12.493], [-9.87, 0.055, -12.492], [-1.89, 3.948, -12.477], [-3.946, 3.928, -11.249], [-3.934, 0.003, -11.243], [-7.874, 3.945, -11.193], [-7.86, -0.019, -11.214], [-11.791, 3.908, -11.116], [-11.776, 0.017, -11.088], [-3.937, 5.894, -9.788], [-3.929, 1.966, -9.784], [-7.864, 1.958, -9.764], [-7.867, -1.963, -9.744], [-11.779, -1.974, -9.7], [-11.794, 1.97, -9.664], [-5.894, 1.963, -8.323], [-5.89, 5.897, -8.317], [-1.978, 1.964, -8.304], [-1.995, 5.895, -8.29], [-9.804, 1.964, -8.281], [-9.816, -1.968, -8.28], [-9.82, -0.002, -6.944], [-9.817, 3.929, -6.943], [-5.893, 0.0, -6.965], [-5.893, 3.929, -6.967], [-1.977, 0.002, -6.953], [-1.976, 3.927, -6.954], [-7.861, 0.0, -5.61], [-7.861, 3.931, -5.61], [-3.93, 0.0, -5.61], [-3.93, 3.931, -5.61], [0.0, 0.0, -5.61], [0.0, 3.931, -5.61], [-7.861, 1.965, -4.171], [-7.861, -1.965, -4.171], [-3.93, 1.965, -4.171], [-3.93, 5.896, -4.171], [-11.791, -1.965, -4.171], [-11.791, 1.965, -4.171], [-9.826, 1.965, -2.731], [-9.826, -1.965, -2.731], [-5.896, 1.965, -2.731], [-5.896, 5.896, -2.731], [-1.965, 1.965, -2.731], [-1.965, 5.896, -2.731], [-9.826, 0.0, -1.39], [-9.826, 3.931, -1.39], [-5.896, 0.0, -1.39], [-5.896, 3.931, -1.39], [-1.965, 0.0, -1.39], [-1.965, 3.931, -1.39], [-7.861, 0.0, -0.048], [-7.861, 3.931, -0.048], [-3.93, 0.0, -0.048], [-3.93, 3.931, -0.048], [0.0, 0.0, -0.048], [0.0, 3.931, -0.048], [-7.861, 1.965, 1.39], [-7.861, -1.965, 1.39], [-3.93, 1.965, 1.39], [-3.93, 5.896, 1.39], [-11.791, -1.965, 1.39], [-11.791, 1.965, 1.39], [-9.826, 1.965, 2.83], [-9.826, -1.965, 2.83], [-5.896, 1.965, 2.83], [-5.896, 5.896, 2.83], [-1.965, 1.965, 2.83], [-1.965, 5.896, 2.83], [-9.826, 0.0, 4.172], [-9.826, 3.931, 4.172], [-5.896, 0.0, 4.172], [-5.896, 3.931, 4.172], [-1.965, 0.0, 4.172], [-1.965, 3.931, 4.172], [-7.861, 0.0, 5.513], [-7.861, 3.931, 5.513], [-3.93, 0.0, 5.513], [-3.93, 3.931, 5.513], [0.0, 0.0, 5.513], [0.0, 3.931, 5.513], [-7.862, 1.965, 6.95], [-7.864, -1.966, 6.947], [-3.936, 1.963, 6.954], [-3.941, 5.897, 6.952], [-11.783, -1.968, 6.953], [-11.785, 1.966, 6.953], [-1.968, 5.901, 8.377], [-1.962, 1.957, 8.382], [-5.91, 5.886, 8.396], [-5.904, 1.966, 8.397], [-9.818, 1.957, 8.402], [-9.818, -1.962, 8.401], [-1.963, 3.932, 9.693], [-5.938, 3.926, 9.742], [-5.889, -0.007, 9.735], [-9.787, -0.004, 9.751], [-9.839, 3.928, 9.741], [-1.965, -0.005, 9.743], [-3.935, 3.928, 11.018], [-11.788, 0.004, 11.032], [-7.911, 3.924, 11.125], [-3.932, -0.005, 11.087], [-0.004, 7.858, 11.1], [-7.811, -0.014, 11.129], [-3.957, 1.994, 12.48], [-0.034, 1.998, 12.495], [-3.922, 5.859, 12.487], [-11.756, 1.932, 12.513], [-7.864, 1.953, 12.59], [-7.856, -1.982, 12.582], [-2.01, 2.442, 14.244], [-5.856, 2.395, 14.304], [-9.896, -1.6, 14.304], [-9.841, 1.528, 14.349], [-5.837, 5.471, 14.319], [-1.95, 5.465, 14.234], [-1.963, 0.017, 16.146], [-5.117, 0.039, 16.138], [-10.645, 3.895, 16.174], [-8.102, -0.381, 16.662], [-7.618, 4.288, 16.659], [-3.736, 3.909, 16.724], [-0.079, 3.576, 16.653], [-11.286, 1.901, 18.511], [-9.973, -1.95, 18.476], [-2.664, 6.035, 18.487], [-1.753, 2.012, 18.539], [-5.912, 5.852, 18.521], [-4.93, 1.888, 18.578], [-8.128, 1.975, 18.484], [-11.812, 4.129, 20.473], [-10.102, 0.15, 20.682], [-3.399, 0.143, 20.589], [-1.754, 4.158, 20.668], [-6.849, 0.063, 20.508], [-4.863, 4.027, 20.663], [-8.516, 4.078, 20.542], [-1.382, 6.319, 22.738], [-11.776, -1.524, 22.564], [-5.036, 6.334, 22.59], [-3.2, 2.245, 22.908], [-8.193, -1.725, 22.721], [-6.623, 2.439, 22.496], [-10.04, 2.41, 22.66], [-1.658, 0.516, 25.0], [-11.86, 0.384, 24.948], [-5.029, 0.505, 24.719], [-3.385, 4.698, 24.703], [-8.164, 0.66, 24.484], [-6.632, 4.335, 24.803], [-10.288, 4.638, 24.661]]}}, {"contact_face": "(110)", "contact_strains_percent": [-1.3, -5.5], "area_angstrom2": 61.8, "formula": "As20Ga36P20Sn40", "electron_barrier_eV": 1.04, "hole_barrier_eV": 0.77, "interface_energy_J_per_m2": 0.47, "k_mesh": [4, 4, 1], "largest_force_eV_per_angstrom": 0.081, "relaxation_settled": true, "thickest_mixed_layer_angstrom": 0.0, "contact_atoms": 40, "contact_atoms_over_3.6_angstrom_from_the_semiconductors": 32, "structure_from_the_learned_potential": {"lattice_angstrom": [[0.0, 7.861, 0.0], [-7.861, -3.931, 0.0], [-3.963, -2.478, 45.159]], "species": ["Sn", "Sn", "Sn", "Sn", "Sn", "Sn", "Sn", "Sn", "Sn", "Sn", "Sn", "P", "P", "P", "P", "Ga", "Ga", "Ga", "Ga", "As", "As", "As", "As", "Ga", "Ga", "Ga", "Ga", "P", "P", "P", "P", "Ga", "Ga", "Ga", "Ga", "As", "As", "As", "As", "Ga", "Ga", "Ga", "Ga", "P", "P", "P", "P", "Ga", "Ga", "Ga", "Ga", "As", "As", "As", "As", "Ga", "Ga", "Ga", "Ga", "P", "P", "P", "P", "Ga", "Ga", "Ga", "Ga", "As", "As", "As", "As", "Ga", "Ga", "Ga", "Ga", "P", "P", "P", "P", "Ga", "Ga", "Ga", "Ga", "As", "As", "As", "As", "Sn", "Sn", "Sn", "Sn", "Sn", "Sn", "Sn", "Sn", "Sn", "Sn", "Sn", "Sn", "Sn", "Sn", "Sn", "Sn", "Sn", "Sn", "Sn", "Sn", "Sn", "Sn", "Sn", "Sn", "Sn", "Sn", "Sn", "Sn", "Sn"], "cartesian_positions_angstrom": [[-1.743, 3.871, -18.022], [-6.114, -0.059, -18.024], [-3.084, -0.085, -17.918], [-4.776, 3.838, -17.916], [-7.857, 3.961, -17.708], [-7.844, -1.533, -15.886], [-7.858, 1.579, -15.898], [-2.415, 1.968, -14.191], [-5.435, -1.963, -14.184], [-5.458, 1.955, -14.173], [-2.399, 5.887, -14.175], [-2.01, 0.002, -12.539], [-5.852, 3.933, -12.538], [-5.825, -0.009, -12.518], [-2.038, 3.924, -12.521], [-7.863, -0.009, -11.24], [-7.862, 3.931, -11.231], [-3.919, 0.001, -11.117], [-3.942, 3.93, -11.118], [-7.863, 1.959, -9.791], [-7.859, -1.968, -9.783], [-3.931, 5.895, -9.708], [-3.932, 1.965, -9.705], [-5.913, 1.962, -8.3], [-1.951, 5.892, -8.301], [-5.908, -1.965, -8.297], [-1.951, 1.965, -8.299], [-5.905, -0.001, -6.96], [-5.904, 3.928, -6.962], [-1.957, -0.003, -6.962], [-1.956, 3.928, -6.961], [-3.93, 0.0, -5.61], [-3.93, 3.931, -5.61], [0.0, 0.0, -5.61], [0.0, 3.931, -5.61], [-3.93, 1.965, -4.171], [-3.93, 5.896, -4.171], [-7.861, -1.965, -4.171], [-7.861, 1.965, -4.171], [-5.896, 1.965, -2.731], [-5.896, -1.965, -2.731], [-1.965, 1.965, -2.731], [-1.965, 5.896, -2.731], [-5.896, 0.0, -1.39], [-5.896, 3.931, -1.39], [-1.965, 0.0, -1.39], [-1.965, 3.931, -1.39], [-3.93, 0.0, -0.048], [-3.93, 3.931, -0.048], [0.0, 0.0, -0.048], [0.0, 3.931, -0.048], [-3.93, 1.965, 1.39], [-3.93, 5.896, 1.39], [-7.861, -1.965, 1.39], [-7.861, 1.965, 1.39], [-5.896, 1.965, 2.83], [-5.896, -1.965, 2.83], [-1.965, 1.965, 2.83], [-1.965, 5.896, 2.83], [-5.896, 0.0, 4.172], [-5.896, 3.931, 4.172], [-1.965, 0.0, 4.172], [-1.965, 3.931, 4.172], [-3.93, 0.0, 5.513], [-3.93, 3.931, 5.513], [0.0, 0.0, 5.513], [0.0, 3.931, 5.513], [-3.931, 1.961, 6.958], [-3.932, 5.899, 6.958], [-7.864, -1.966, 6.952], [-7.861, 1.964, 6.952], [-1.964, 1.96, 8.387], [-5.9, 1.96, 8.386], [-1.961, 5.899, 8.384], [-5.903, -1.963, 8.384], [-1.981, 3.93, 9.737], [-5.881, 3.929, 9.737], [-5.932, -0.003, 9.739], [-1.932, -0.003, 9.743], [-3.933, -0.006, 11.02], [-3.93, 3.936, 11.106], [-0.049, 3.93, 11.102], [-7.812, 3.928, 11.104], [-3.935, -1.922, 12.516], [-3.934, 1.921, 12.485], [-7.844, -1.965, 12.558], [-0.016, 5.894, 12.562], [-5.868, -1.542, 14.313], [-2.001, 6.314, 14.308], [-5.871, 1.553, 14.268], [-1.989, 1.547, 14.256], [-5.49, 3.884, 16.131], [-2.382, 3.866, 16.115], [-3.942, 0.142, 16.724], [-0.621, 0.071, 16.8], [-7.273, 0.082, 16.801], [-2.385, 1.982, 18.64], [-0.911, 5.798, 18.785], [-5.562, 1.979, 18.633], [-3.988, -2.119, 18.607], [-7.07, -2.044, 18.8], [-3.954, 3.767, 20.865], [-2.413, -0.15, 20.801], [-7.125, 3.7, 20.855], [-5.49, -0.154, 20.795], [-0.785, 3.715, 20.874], [-3.966, 1.622, 22.934], [-2.403, 5.623, 22.951], [-7.084, 1.614, 23.032], [-5.534, -2.243, 22.946], [-0.846, 1.61, 23.028], [-5.518, 3.563, 25.135], [-3.971, -0.381, 25.143], [-0.781, -0.507, 25.168], [-7.157, -0.505, 25.168], [-2.422, 3.555, 25.127]]}, "structure_relaxed_in_r2scan": {"lattice_angstrom": [[0.0, 7.861, 0.0], [-7.861, -3.931, 0.0], [-4.062, -2.604, 45.122]], "species": ["Sn", "Sn", "Sn", "Sn", "Sn", "Sn", "Sn", "Sn", "Sn", "Sn", "Sn", "P", "P", "P", "P", "Ga", "Ga", "Ga", "Ga", "As", "As", "As", "As", "Ga", "Ga", "Ga", "Ga", "P", "P", "P", "P", "Ga", "Ga", "Ga", "Ga", "As", "As", "As", "As", "Ga", "Ga", "Ga", "Ga", "P", "P", "P", "P", "Ga", "Ga", "Ga", "Ga", "As", "As", "As", "As", "Ga", "Ga", "Ga", "Ga", "P", "P", "P", "P", "Ga", "Ga", "Ga", "Ga", "As", "As", "As", "As", "Ga", "Ga", "Ga", "Ga", "P", "P", "P", "P", "Ga", "Ga", "Ga", "Ga", "As", "As", "As", "As", "Sn", "Sn", "Sn", "Sn", "Sn", "Sn", "Sn", "Sn", "Sn", "Sn", "Sn", "Sn", "Sn", "Sn", "Sn", "Sn", "Sn", "Sn", "Sn", "Sn", "Sn", "Sn", "Sn", "Sn", "Sn", "Sn", "Sn", "Sn", "Sn"], "cartesian_positions_angstrom": [[-1.789, 3.944, -17.978], [-6.119, -0.049, -18.027], [-3.098, -0.077, -17.873], [-4.809, 3.833, -17.85], [-7.902, 3.979, -17.741], [-7.833, -1.514, -15.909], [-7.876, 1.59, -15.899], [-2.408, 1.939, -14.213], [-5.439, -1.982, -14.192], [-5.464, 1.952, -14.178], [-2.385, 5.886, -14.161], [-2.003, -0.006, -12.524], [-5.855, 3.925, -12.529], [-5.832, -0.019, -12.524], [-2.022, 3.902, -12.531], [-7.86, -0.018, -11.253], [-7.858, 3.926, -11.233], [-3.923, -0.01, -11.131], [-3.933, 3.919, -11.137], [-7.86, 1.95, -9.788], [-7.86, -1.971, -9.776], [-3.93, 5.885, -9.708], [-3.929, 1.957, -9.705], [-5.912, 1.959, -8.305], [-1.948, 5.887, -8.305], [-5.909, -1.969, -8.3], [-1.949, 1.96, -8.3], [-5.904, -0.003, -6.954], [-5.904, 3.926, -6.957], [-1.957, -0.007, -6.957], [-1.956, 3.926, -6.954], [-3.93, 0.0, -5.61], [-3.93, 3.931, -5.61], [0.0, 0.0, -5.61], [0.0, 3.931, -5.61], [-3.93, 1.965, -4.171], [-3.93, 5.896, -4.171], [-7.861, -1.965, -4.171], [-7.861, 1.965, -4.171], [-5.896, 1.965, -2.731], [-5.896, -1.965, -2.731], [-1.965, 1.965, -2.731], [-1.965, 5.896, -2.731], [-5.896, 0.0, -1.39], [-5.896, 3.931, -1.39], [-1.965, 0.0, -1.39], [-1.965, 3.931, -1.39], [-3.93, 0.0, -0.048], [-3.93, 3.931, -0.048], [0.0, 0.0, -0.048], [0.0, 3.931, -0.048], [-3.93, 1.965, 1.39], [-3.93, 5.896, 1.39], [-7.861, -1.965, 1.39], [-7.861, 1.965, 1.39], [-5.896, 1.965, 2.83], [-5.896, -1.965, 2.83], [-1.965, 1.965, 2.83], [-1.965, 5.896, 2.83], [-5.896, 0.0, 4.172], [-5.896, 3.931, 4.172], [-1.965, 0.0, 4.172], [-1.965, 3.931, 4.172], [-3.93, 0.0, 5.513], [-3.93, 3.931, 5.513], [0.0, 0.0, 5.513], [0.0, 3.931, 5.513], [-3.932, 1.964, 6.951], [-3.929, 5.901, 6.952], [-7.862, -1.964, 6.944], [-7.858, 1.967, 6.945], [-1.964, 1.963, 8.388], [-5.899, 1.963, 8.392], [-1.957, 5.908, 8.387], [-5.9, -1.955, 8.386], [-1.979, 3.937, 9.721], [-5.879, 3.94, 9.725], [-5.926, 0.003, 9.731], [-1.935, 0.005, 9.731], [-3.931, 0.003, 11.025], [-3.926, 3.944, 11.09], [-0.048, 3.94, 11.09], [-7.812, 3.945, 11.092], [-3.921, -1.923, 12.506], [-3.927, 1.942, 12.475], [-7.858, -1.953, 12.544], [-0.008, 5.909, 12.53], [-5.874, -1.537, 14.281], [-1.976, 6.341, 14.288], [-5.871, 1.519, 14.241], [-1.99, 1.544, 14.277], [-5.485, 3.85, 16.186], [-2.391, 3.937, 16.221], [-3.935, 0.216, 16.78], [-0.576, 0.129, 16.876], [-7.244, 0.156, 16.841], [-2.365, 1.981, 18.702], [-0.856, 5.846, 18.873], [-5.542, 2.014, 18.701], [-3.941, -2.09, 18.633], [-7.043, -2.01, 18.865], [-3.958, 3.759, 20.791], [-2.472, -0.172, 20.79], [-7.166, 3.67, 20.871], [-5.526, -0.152, 20.83], [-0.819, 3.683, 20.89], [-3.966, 1.592, 22.956], [-2.432, 5.652, 23.004], [-7.083, 1.6, 23.027], [-5.564, -2.272, 22.96], [-0.865, 1.581, 23.045], [-5.524, 3.485, 25.078], [-4.012, -0.436, 25.176], [-0.788, -0.609, 25.171], [-7.165, -0.573, 25.19], [-2.368, 3.5, 25.101]]}}, {"contact_face": "(110)", "contact_strains_percent": [7.0, -6.6], "area_angstrom2": 92.7, "formula": "As30Ga51P24Sn56", "electron_barrier_eV": 0.99, "hole_barrier_eV": 0.82, "interface_energy_J_per_m2": 0.33, "k_mesh": [4, 4, 1], "largest_force_eV_per_angstrom": 0.076, "relaxation_settled": true, "thickest_mixed_layer_angstrom": 0.0, "contact_atoms": 56, "contact_atoms_over_3.6_angstrom_from_the_semiconductors": 43, "structure_from_the_learned_potential": {"lattice_angstrom": [[3.93, 7.861, 0.0], [-7.861, 7.861, 0.0], [-1.54, 5.341, 43.237]], "species": ["Sn", "Sn", "Sn", "Sn", "Sn", "Sn", "Sn", "Sn", "Sn", "Sn", "Sn", "Sn", "Sn", "Sn", "Ga", "Ga", "As", "As", "As", "As", "As", "As", "Ga", "Ga", "Ga", "Ga", "Ga", "Ga", "P", "P", "P", "P", "P", "P", "Ga", "Ga", "Ga", "Ga", "Ga", "Ga", "As", "As", "As", "As", "As", "As", "Ga", "Ga", "Ga", "Ga", "Ga", "Ga", "P", "P", "P", "P", "P", "P", "Ga", "Ga", "Ga", "Ga", "Ga", "Ga", "As", "As", "As", "As", "As", "As", "Ga", "Ga", "Ga", "Ga", "Ga", "Ga", "P", "P", "P", "P", "P", "P", "Ga", "Ga", "Ga", "Ga", "Ga", "Ga", "As", "As", "As", "As", "As", "As", "Ga", "Ga", "Ga", "Ga", "Ga", "Ga", "P", "P", "P", "P", "P", "P", "Ga", "Ga", "Ga", "Ga", "Ga", "Ga", "As", "As", "As", "As", "As", "As", "Ga", "Sn", "Sn", "Sn", "Sn", "Sn", "Sn", "Sn", "Sn", "Sn", "Sn", "Sn", "Sn", "Sn", "Sn", "Sn", "Sn", "Sn", "Sn", "Sn", "Sn", "Sn", "Sn", "Sn", "Sn", "Sn", "Sn", "Sn", "Sn", "Sn", "Sn", "Sn", "Sn", "Sn", "Sn", "Sn", "Sn", "Sn", "Sn", "Sn", "Sn", "Sn", "Sn"], "cartesian_positions_angstrom": [[-2.766, 12.675, -15.467], [-0.664, 6.621, -15.112], [-3.911, 8.289, -15.499], [0.936, 9.983, -14.934], [-6.672, 9.367, -15.068], [2.35, 5.862, -14.806], [2.826, 8.249, -13.318], [1.65, 3.656, -13.124], [-1.463, 11.255, -13.192], [-2.204, 8.378, -13.075], [0.282, 7.888, -11.548], [-3.832, 11.724, -11.474], [-0.67, 3.884, -11.406], [-4.536, 7.871, -11.359], [-7.352, 7.938, -11.202], [-3.508, 3.89, -11.265], [-3.911, 13.8, -9.829], [-0.041, 5.907, -9.796], [0.007, 1.957, -9.708], [-3.937, 5.829, -9.793], [0.059, 9.838, -9.755], [-3.96, 9.822, -9.67], [1.966, 5.886, -8.361], [-1.973, 13.705, -8.325], [-1.989, 5.945, -8.313], [-1.927, 9.807, -8.312], [-1.959, 1.923, -8.264], [-5.92, 9.89, -8.239], [-1.967, 11.771, -6.964], [-5.9, 7.848, -6.985], [1.967, 3.976, -6.941], [1.963, 7.824, -6.96], [-1.961, 3.94, -6.981], [-1.963, 7.868, -6.951], [-3.93, 3.931, -5.61], [-3.93, 7.862, -5.61], [-3.93, 11.792, -5.61], [0.0, 0.0, -5.61], [0.0, 3.931, -5.61], [0.0, 7.862, -5.61], [-3.93, 5.896, -4.171], [-3.93, 9.827, -4.171], [-3.93, 13.758, -4.171], [0.0, 1.965, -4.171], [0.0, 5.896, -4.171], [0.0, 9.827, -4.171], [-1.965, 13.758, -2.731], [-5.896, 9.827, -2.731], [1.965, 5.896, -2.731], [1.965, 9.827, -2.731], [-1.965, 5.896, -2.731], [-1.965, 9.827, -2.731], [-1.965, 11.792, -1.39], [-5.896, 7.862, -1.39], [1.965, 3.931, -1.39], [1.965, 7.862, -1.39], [-1.965, 3.931, -1.39], [-1.965, 7.862, -1.39], [-3.93, 3.931, -0.048], [-3.93, 7.862, -0.048], [-3.93, 11.792, -0.048], [0.0, 0.0, -0.048], [0.0, 3.931, -0.048], [0.0, 7.862, -0.048], [-3.93, 5.896, 1.39], [-3.93, 9.827, 1.39], [-3.93, 13.758, 1.39], [0.0, 1.965, 1.39], [0.0, 5.896, 1.39], [0.0, 9.827, 1.39], [-1.965, 13.758, 2.83], [-5.896, 9.827, 2.83], [1.965, 5.896, 2.83], [1.965, 9.827, 2.83], [-1.965, 5.896, 2.83], [-1.965, 9.827, 2.83], [-1.965, 11.792, 4.172], [-5.896, 7.862, 4.172], [1.965, 3.931, 4.172], [1.965, 7.862, 4.172], [-1.965, 3.931, 4.172], [-1.965, 7.862, 4.172], [-3.93, 3.931, 5.513], [-3.93, 7.862, 5.513], [-3.93, 11.792, 5.513], [0.0, 0.0, 5.513], [0.0, 3.931, 5.513], [0.0, 7.862, 5.513], [-3.932, 5.895, 6.963], [-3.93, 9.825, 6.964], [-3.926, 13.752, 6.944], [-0.002, 1.972, 6.952], [-0.004, 5.891, 6.95], [-0.004, 9.831, 6.958], [1.97, 5.88, 8.361], [-1.965, 1.982, 8.381], [-1.974, 13.76, 8.387], [-5.903, 9.832, 8.387], [-1.964, 9.824, 8.399], [-1.96, 5.897, 8.389], [1.973, 7.85, 9.686], [-5.881, 11.8, 9.748], [-1.974, 11.798, 9.756], [-5.94, 7.866, 9.73], [-1.942, 7.852, 9.748], [-1.962, 3.938, 9.763], [0.02, 3.948, 11.088], [3.874, 7.83, 11.086], [-3.955, 7.867, 11.014], [0.067, 7.826, 11.058], [-0.013, 11.822, 11.098], [-3.926, 11.843, 11.12], [0.005, 1.956, 12.514], [0.08, 5.896, 12.565], [0.055, 9.81, 12.495], [-4.013, 5.957, 12.518], [-3.987, 9.8, 12.485], [-3.945, 13.776, 12.608], [1.987, 5.771, 14.108], [-5.924, 9.174, 14.216], [-1.93, 2.238, 14.281], [-1.97, 9.363, 14.101], [-1.976, 6.443, 14.108], [-5.915, 6.153, 14.452], [2.036, 7.765, 15.893], [-5.898, 11.554, 15.79], [-1.409, 11.057, 16.342], [-2.512, 4.5, 16.138], [-3.925, 11.066, 17.825], [-4.38, 6.505, 17.795], [-0.018, 8.811, 17.622], [-0.1, 4.082, 17.713], [4.45, 7.654, 17.5], [-1.325, 12.35, 19.758], [-1.943, 7.477, 19.37], [-2.74, 2.588, 19.701], [-4.21, 13.5, 19.354], [-4.742, 8.96, 19.637], [0.75, 5.935, 19.812], [0.152, 1.825, 19.56], [-4.816, 5.906, 22.268], [-1.475, 9.711, 21.35], [-1.974, 5.19, 21.43], [-7.614, 6.986, 21.949], [-4.28, 10.184, 22.316], [1.366, 8.31, 21.845], [0.884, 3.67, 21.849], [-3.278, 12.492, 23.891], [-3.87, 7.948, 24.206], [-4.42, 3.41, 24.025], [1.742, 5.736, 24.042], [-6.824, 8.966, 24.165], [-0.992, 7.213, 23.542], [-1.494, 2.763, 23.564], [-6.731, 6.438, 26.23], [-3.4, 9.644, 26.76], [-3.76, 5.345, 26.21], [2.402, 8.217, 25.9], [-5.918, 11.176, 26.164], [-0.584, 8.889, 25.94], [-0.858, 4.886, 25.653]]}, "structure_relaxed_in_r2scan": {"lattice_angstrom": [[3.93, 7.861, 0.0], [-7.861, 7.861, 0.0], [-1.666, 5.323, 43.423]], "species": ["Sn", "Sn", "Sn", "Sn", "Sn", "Sn", "Sn", "Sn", "Sn", "Sn", "Sn", "Sn", "Sn", "Sn", "Ga", "Ga", "As", "As", "As", "As", "As", "As", "Ga", "Ga", "Ga", "Ga", "Ga", "Ga", "P", "P", "P", "P", "P", "P", "Ga", "Ga", "Ga", "Ga", "Ga", "Ga", "As", "As", "As", "As", "As", "As", "Ga", "Ga", "Ga", "Ga", "Ga", "Ga", "P", "P", "P", "P", "P", "P", "Ga", "Ga", "Ga", "Ga", "Ga", "Ga", "As", "As", "As", "As", "As", "As", "Ga", "Ga", "Ga", "Ga", "Ga", "Ga", "P", "P", "P", "P", "P", "P", "Ga", "Ga", "Ga", "Ga", "Ga", "Ga", "As", "As", "As", "As", "As", "As", "Ga", "Ga", "Ga", "Ga", "Ga", "Ga", "P", "P", "P", "P", "P", "P", "Ga", "Ga", "Ga", "Ga", "Ga", "Ga", "As", "As", "As", "As", "As", "As", "Ga", "Sn", "Sn", "Sn", "Sn", "Sn", "Sn", "Sn", "Sn", "Sn", "Sn", "Sn", "Sn", "Sn", "Sn", "Sn", "Sn", "Sn", "Sn", "Sn", "Sn", "Sn", "Sn", "Sn", "Sn", "Sn", "Sn", "Sn", "Sn", "Sn", "Sn", "Sn", "Sn", "Sn", "Sn", "Sn", "Sn", "Sn", "Sn", "Sn", "Sn", "Sn", "Sn"], "cartesian_positions_angstrom": [[-2.679, 12.63, -15.387], [-0.73, 6.549, -15.118], [-3.823, 8.294, -15.496], [1.007, 9.884, -15.007], [-6.663, 9.311, -15.068], [2.441, 5.829, -14.837], [2.842, 8.201, -13.306], [1.623, 3.638, -13.149], [-1.479, 11.229, -13.121], [-2.174, 8.357, -13.015], [0.309, 7.875, -11.502], [-3.861, 11.758, -11.477], [-0.7, 3.896, -11.414], [-4.547, 7.88, -11.357], [-7.351, 7.954, -11.175], [-3.524, 3.91, -11.226], [-3.921, 13.816, -9.803], [-0.039, 5.887, -9.77], [-0.0, 1.976, -9.7], [-3.941, 5.85, -9.763], [0.051, 9.844, -9.733], [-3.966, 9.837, -9.674], [1.963, 5.886, -8.348], [-1.978, 13.71, -8.31], [-1.985, 5.948, -8.301], [-1.94, 9.816, -8.313], [-1.958, 1.928, -8.255], [-5.919, 9.903, -8.242], [-1.968, 11.774, -6.95], [-5.9, 7.86, -6.976], [1.968, 3.978, -6.926], [1.96, 7.828, -6.948], [-1.963, 3.943, -6.965], [-1.964, 7.877, -6.942], [-3.93, 3.931, -5.61], [-3.93, 7.862, -5.61], [-3.93, 11.792, -5.61], [0.0, 0.0, -5.61], [0.0, 3.931, -5.61], [0.0, 7.862, -5.61], [-3.93, 5.896, -4.171], [-3.93, 9.827, -4.171], [-3.93, 13.758, -4.171], [0.0, 1.965, -4.171], [0.0, 5.896, -4.171], [0.0, 9.827, -4.171], [-1.965, 13.758, -2.731], [-5.896, 9.827, -2.731], [1.965, 5.896, -2.731], [1.965, 9.827, -2.731], [-1.965, 5.896, -2.731], [-1.965, 9.827, -2.731], [-1.965, 11.792, -1.39], [-5.896, 7.862, -1.39], [1.965, 3.931, -1.39], [1.965, 7.862, -1.39], [-1.965, 3.931, -1.39], [-1.965, 7.862, -1.39], [-3.93, 3.931, -0.048], [-3.93, 7.862, -0.048], [-3.93, 11.792, -0.048], [0.0, 0.0, -0.048], [0.0, 3.931, -0.048], [0.0, 7.862, -0.048], [-3.93, 5.896, 1.39], [-3.93, 9.827, 1.39], [-3.93, 13.758, 1.39], [0.0, 1.965, 1.39], [0.0, 5.896, 1.39], [0.0, 9.827, 1.39], [-1.965, 13.758, 2.83], [-5.896, 9.827, 2.83], [1.965, 5.896, 2.83], [1.965, 9.827, 2.83], [-1.965, 5.896, 2.83], [-1.965, 9.827, 2.83], [-1.965, 11.792, 4.172], [-5.896, 7.862, 4.172], [1.965, 3.931, 4.172], [1.965, 7.862, 4.172], [-1.965, 3.931, 4.172], [-1.965, 7.862, 4.172], [-3.93, 3.931, 5.513], [-3.93, 7.862, 5.513], [-3.93, 11.792, 5.513], [0.0, 0.0, 5.513], [0.0, 3.931, 5.513], [0.0, 7.862, 5.513], [-3.932, 5.896, 6.956], [-3.93, 9.828, 6.957], [-3.926, 13.754, 6.939], [-0.002, 1.973, 6.946], [-0.008, 5.891, 6.944], [-0.005, 9.832, 6.948], [1.966, 5.884, 8.358], [-1.968, 1.985, 8.377], [-1.974, 13.76, 8.388], [-5.903, 9.833, 8.386], [-1.962, 9.827, 8.397], [-1.964, 5.898, 8.393], [1.964, 7.856, 9.667], [-5.885, 11.806, 9.731], [-1.97, 11.797, 9.743], [-5.936, 7.869, 9.716], [-1.944, 7.859, 9.735], [-1.97, 3.936, 9.75], [0.014, 3.952, 11.07], [3.867, 7.839, 11.057], [-3.952, 7.868, 11.01], [0.061, 7.843, 11.05], [-0.014, 11.812, 11.098], [-3.928, 11.832, 11.1], [-0.009, 1.964, 12.474], [0.078, 5.908, 12.534], [0.04, 9.812, 12.496], [-4.0, 5.952, 12.502], [-3.993, 9.802, 12.477], [-3.939, 13.781, 12.554], [2.001, 5.78, 14.05], [-5.954, 9.151, 14.172], [-1.928, 2.236, 14.265], [-1.984, 9.376, 14.119], [-1.965, 6.444, 14.1], [-5.92, 6.126, 14.406], [2.064, 7.738, 15.857], [-5.889, 11.558, 15.679], [-1.38, 11.121, 16.35], [-2.496, 4.491, 16.127], [-3.96, 11.056, 17.71], [-4.368, 6.584, 17.733], [-0.018, 8.808, 17.544], [-0.026, 4.18, 17.643], [4.485, 7.734, 17.475], [-1.223, 12.418, 19.808], [-1.901, 7.462, 19.302], [-2.763, 2.441, 19.765], [-4.141, 13.512, 19.279], [-4.71, 8.999, 19.617], [0.823, 5.945, 19.856], [0.182, 1.971, 19.491], [-4.753, 5.882, 22.378], [-1.558, 9.721, 21.254], [-1.98, 5.133, 21.338], [-7.518, 7.054, 21.89], [-4.298, 10.211, 22.366], [1.338, 8.202, 21.996], [0.898, 3.649, 21.886], [-3.328, 12.582, 23.838], [-3.956, 8.047, 24.284], [-4.475, 3.388, 24.132], [1.75, 5.747, 24.078], [-6.95, 8.932, 24.266], [-1.084, 7.197, 23.591], [-1.513, 2.821, 23.499], [-6.684, 6.274, 26.393], [-3.41, 9.526, 26.898], [-3.722, 5.206, 26.358], [2.485, 8.164, 26.07], [-6.051, 11.137, 26.387], [-0.584, 8.77, 26.046], [-0.832, 4.895, 25.624]]}}], "notes_on_the_results": {"notes": ["in cells 1, 2 and 3 the two interfaces together are rich in the semiconductor's anions, as the search could choose among a face's endings and add atoms; a real contact with fewer to draw on could have another barrier", "the search could add or remove atoms at the chemical potentials given, as if from a reservoir, and the interface energy includes what that gained; had the two crystals been their only source, with pure elements left over or the alloy's proportions shifted, the same cells would give 0.60 J/m², or less if those elements reacted in turn", "in cells 1, 2 and 3 the thin contact has sheared, changed its structure or lost its order, as most atoms in its middle have left its crystal's sites, and the interface energy includes what that gained", "along (001) this ordered alloy is a stack of pure planes, and the search tried only three of each face's four endings, so which parent compound's layer meets the contact, and a surplus of up to a plane, may come from that limit or from only a slight preference"]}, "run_times": ["structure search with the learned potential PET-MAD, 5 runs (116 to 171 atoms): 404 to 700 s each on 16 vCPUs (AMD EPYC, Intel Xeon).", "r²SCAN relaxation in our DFT code, 4 runs (116 to 171 atoms): 97 to 358 s each on 16 vCPUs (AMD EPYC, Intel Xeon).", "r²SCAN single point in our DFT code (158 atoms): 791 s on 60 vCPUs (Intel Xeon).", "r²SCAN single point in our DFT code, 2 runs (161 to 171 atoms): 109 to 171 s each on 60 vCPUs (AMD EPYC).", "r²SCAN single point in our DFT code (116 atoms): 170 s on 16 vCPUs (AMD EPYC)."]}